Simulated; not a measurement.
{"formula": "AgPdS4", "space_group": "P2/c", "property": "orbital make-up of the electronic states", "method": {"name": "r²SCAN, with Löwdin's projections of the states", "program": "our DFT code", "known_error": "In our tests on 61 crystals, our DFT code and VASP agreed within 0.05 eV on a centre and 1 point on a share nine times in ten, but another choice of orbitals often changes a share by 10 to 60% of itself, and typically moves a centre by 0.1 eV, or by 0.3 for an early metal's d and 0.7 for a metal's p."}, "notes": ["Our DFT code projects the states on free atoms' orbitals, made orthogonal by Löwdin's method, and our own script averages over energy, so counts and shares are approximate.", "A shell's centre is the mean energy of the middle 80% of its filled states, over all its element's atoms, and its marks are the means around their 10% and 90% points. Its count includes its share of the bonds, so a formally empty shell has one too.", "Energies are from the Fermi level, and states are counted down to −12 eV, or −17 for S 3p. A shell may have gaps between its marks, so its centre is a mean and needn't be a level. Weight in a distant band can pull a mark far out, and the centre too.", "Densities of states are of both spins, and are converged to about 5%, except beside narrow peaks and in dips. Those at the Fermi level are averaged over about 0.1 eV, so beside a steep edge they take in its tail.", "The rest of the states lies in shells that aren't named, such as most elements' outer s, or in no orbital, as between the atoms. Most metals' empty p shells aren't projected on, so their neighbours' counts and shares take in part of that weight."], "values": {"filled_shells": {"Ag 4d": {"electrons_per_atom": 9.8, "centre_eV": -3.75, "lower_mark_eV": -5.2, "upper_mark_eV": -2.2}, "Pd 4d": {"electrons_per_atom": 9.0, "centre_eV": -2.86, "lower_mark_eV": -5.6, "upper_mark_eV": -1.3}, "S 3p": {"electrons_per_atom": 4.3, "centre_eV": -3.82, "lower_mark_eV": -7.4, "upper_mark_eV": -0.7}}, "states_at_the_fermi_level_per_eV_per_atom": 0.63, "mean_states_per_eV_per_atom_in_ranges_from_the_fermi_level": {"−1.5 to 0 eV": 0.63, "−0.3 to 0 eV": 0.64, "0 to 0.3 eV": 0.47, "0 to 1.5 eV": 0.17}, "shares_at_the_fermi_level_percent": {"S 3p": 71, "Pd 4d": 14, "Ag 4d": 9, "the rest": 5}, "states_at_the_fermi_level_per_eV_per_atom_of_its_element": {"Ag 4d": 0.36, "Pd 4d": 0.53, "S 3p": 0.68}}, "structure": {"cell": {"a": 7.89, "b": 4.051, "c": 8.618, "beta": 119.47}, "sites": [["Ag", "2e", 0, 0.0692, 0.25], ["Pd", "2b", 0.5, 0.5, 0], ["S", "4g", 0.2255, 0.3962, 0.7228], ["S", "4g", 0.2961, 0.1564, 0.5523]], "relaxed_in": "r²SCAN", "starting_structure": "a calculated one from the Alexandria database"}, "ground_state": {"method": "r²SCAN", "program": "our DFT code", "energy_above_hull_meV_per_atom": 82, "magnetic_order": "none"}, "notes_on_the_results": {"notes": ["Within 1.5 eV of the Fermi level the density of states, per eV and atom and averaged over about 0.1 eV, is highest (0.77) at −1.45 eV. Unaveraged, it is under 0.002, as in a gap or a very light band, from about +0.68 to +1.23 eV."]}, "run_times": {"this_property": ["Our DFT code, r²SCAN single point with density of states (12 atoms, 225 k-points, 1,440-point k-mesh for the density of states): 61 s on 16 vCPUs (Intel Xeon)."]}}